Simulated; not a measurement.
{"formula": "KCrP4O12", "space_group": "C2/m", "property": "orbital make-up of the electronic states", "method": {"name": "r²SCAN+U (U = 1 eV on Cr), with Löwdin's projections of the states", "program": "our DFT code", "known_error": "In our tests on eleven compounds of Cr to Ni, VASP's U, which acts on other orbitals than our DFT code's, gave the d states 1 to 9 points more of the valence edge, in one made the lowest empty state another band's, and moved the d states' centre up by up to 0.4 eV and the anion's p down by up to 0.6 in the five where those were compared, while another choice of orbitals often changes a share by 10 to 60% of itself."}, "notes": ["Our DFT code projects the states on free atoms' orbitals, made orthogonal by Löwdin's method, and our own script averages over energy, so counts and shares are approximate.", "A shell's centre is the mean energy of the middle 80% of its filled states, over all its element's atoms, and its marks are the means around their 10% and 90% points. Its count includes its share of the bonds, so a formally empty shell has one too.", "What a shell has below the lowest energy that is counted, as in the 2s bands of N, O and F, is left out, so its count can be short.", "Energies are from the valence-band top, and states are counted down to −12 eV, or −17 for K 3p. A shell may have gaps between its marks, so its centre is a mean and needn't be a level. Weight in a distant band can pull a mark far out, and the centre too.", "The U lowers the filled states of the shell that it acts on and raises the empty ones, so these figures depend on its size.", "The shares of the highest filled and the lowest empty state are means over any states that are degenerate with them. Those within 0.3 eV can differ, since a flatter band nearby can outweigh that state.", "The rest of the states lies in shells that aren't named, such as most elements' outer s, or in no orbital, as between the atoms. Most metals' empty p shells aren't projected on, so their neighbours' counts and shares take in part of that weight.", "The remaining notes are on the crystal's structure and ground state.", "In our tests on oxides, the gap in r²SCAN with a U missed measured ones by 0.5 eV on average, and was about as often too wide as too narrow.", "r²SCAN+U can choose the wrong magnetic order, or give one to a crystal that really has none."], "caution": "The crystal's structure or ground state is in some doubt; see the notes after the results.", "values": {"filled_shells": {"K 3p": {"electrons_per_atom": 6.0, "centre_eV": -10.97, "lower_mark_eV": -11.1, "upper_mark_eV": -10.9}, "Cr 3d": {"electrons_per_atom": 4.0, "centre_eV": -2.24, "lower_mark_eV": -6.1, "upper_mark_eV": -0.2}, "P 3p": {"electrons_per_atom": 1.1, "centre_eV": -6.2, "lower_mark_eV": -10.0, "upper_mark_eV": -2.4}, "O 2p": {"electrons_per_atom": 4.9, "centre_eV": -3.71, "lower_mark_eV": -7.6, "upper_mark_eV": -1.2}}, "shares_within_0.3_eV_of_the_valence_band_top_percent": {"Cr 3d": 48, "O 2p": 47, "P 3p": 1, "the rest": 3}, "shares_within_0.3_eV_of_the_conduction_band_bottom_percent": {"Cr 3d": 69, "O 2p": 15, "P 3p": 3, "the rest": 13}, "shares_of_the_highest_filled_state_percent": {"O 2p": 57, "Cr 3d": 40, "P 3p": 1, "the rest": 2}, "shares_of_the_lowest_empty_state_percent": {"Cr 3d": 69, "O 2p": 14, "P 3p": 3, "the rest": 14}, "other_spins_edge_below_the_valence_band_top_eV": 0.58, "other_spins_edge_above_the_conduction_band_bottom_eV": 0.96, "top_and_bottom_have_opposite_spins": false}, "structure": {"cell": {"a": 16.937, "b": 12.275, "c": 5.157, "beta": 101.34}, "sites": [["K", "4i", 0.0907, 0, 0.7425], ["Cr", "4e", 0.25, 0.25, 0], ["P", "8j", 0.0769, 0.2221, 0.1649], ["P", "8j", 0.189, 0.3798, 0.4681], ["O", "4g", 0, 0.285, 0], ["O", "4i", 0.3415, 0, 0.6109], ["O", "8j", 0.0533, 0.1229, 0.289], ["O", "8j", 0.1077, 0.3149, 0.382], ["O", "8j", 0.1372, 0.2117, 0.9868], ["O", "8j", 0.2158, 0.3751, 0.7611], ["O", "8j", 0.25, 0.3472, 0.3069]], "relaxed_in": "r²SCAN+U (U = 1 eV on Cr)", "starting_structure": "a guess, made by putting other elements into another crystal's structure, and relaxing or resizing it with learned potentials"}, "ground_state": {"method": "r²SCAN+U", "program": "our DFT code", "energy_above_hull_meV_per_atom": 0, "magnetic_order": "ferromagnetic", "kind_of_order_is_decided_in_this_method": false}, "notes_on_the_results": {"notes": ["The highest energy at which K 3p holds most of the states is −10.84 eV, and the next band begins 0.25 eV above that.", "The remaining notes are on the crystal's structure and ground state.", "The magnetic order is undecided, since the lowest states are too close to rank with confidence.", "The gap depends on the order: in r²SCAN+U and on the same k-points, another state, with opposed spins and no net moment, has a gap that is 0.07 eV wider."]}, "run_times": {"this_property": ["Our DFT code, r²SCAN+U single point with density of states (36 atoms, 45 k-points, 396-point k-mesh for the density of states, spin-polarised): 2.9 min on 16 vCPUs (Intel Xeon)."]}}